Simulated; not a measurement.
{"formula": "LaIr2SnP", "space_group": "P4/nmm", "property": "band gap", "method": {"name": "HSE06, without phonons or spin–orbit coupling, but for the values that name the coupling", "program": "dft", "known_error": "In our tests HSE06 closed several narrow gaps, of up to 0.3 eV, and an optical one of 0.75 eV. A zero can also be false where the real crystal has a lower symmetry."}, "values": {"band_gap_eV": 0.0, "band_gap_with_spin_orbit_eV": 0.0}, "structure": {"origin_choice": 2, "cell": {"a": 4.165, "c": 10.934}, "sites": [["La", "2c", 0.25, 0.25, 0.2337], ["Ir", "2a", 0.75, 0.25, 0], ["Ir", "2c", 0.25, 0.25, 0.6697], ["Sn", "2b", 0.75, 0.25, 0.5], ["P", "2c", 0.25, 0.25, 0.8774]], "relaxed_in": "r²SCAN", "starting_structure": "a calculated one from the Open Quantum Materials Database"}, "ground_state": {"method": "r²SCAN", "program": "dft", "energy_above_hull_meV_per_atom": 32, "band_gap_eV": 0.0, "band_gap_with_spin_orbit_eV": 0.0, "magnetic_order": "none"}, "notes_on_the_results": {"notes": ["When HSE06 is made self-consistent with spin–orbit coupling, there is still no gap."]}, "run_times": {"this_property": ["HSE06 single point with band energies (10 atoms, 147 k-points, bands at 8 k-points): 28 s on 16 vCPUs (AMD EPYC).", "r²SCAN+SOC single point with band energies (10 atoms, 128 k-points, with a search for the band edges over many further k-points): 18 s on 16 vCPUs (AMD EPYC).", "HSE06+SOC single point with band energies (10 atoms, 147 k-points, bands at 3 k-points): 2.3 min on 32 vCPUs (AMD EPYC).", "Together these used 87 vCPU-minutes."]}}